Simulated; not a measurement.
{"formula": "SrSnSe2", "space_group": "Pmc2_1", "property": "band gap", "method": {"name": "HSE06, without phonons or spin–orbit coupling, but for the values that name the coupling", "program": "dft", "known_error": "In our tests on 27 semiconductors to which it gave under 1 eV, HSE06 missed the measured gap by 0.2 eV on average."}, "notes": ["The change that spin–orbit coupling makes to the gap is from HSE06 made self-consistent with it.", "Coordinates of k are in the reciprocal axes of the conventional cell."], "values": {"band_gap_eV": 0.67, "gap_type": "indirect", "valence_top_at": "zone-boundary point k = (0.5, 0, 0)", "conduction_bottom_at": "zone-boundary point k = (0, 0.5, 0)", "least_direct_gap_eV": 0.78, "least_direct_gap_at": "zone-boundary point k = (0, 0.5, 0)", "band_gap_with_spin_orbit_eV": 0.66, "least_direct_gap_with_spin_orbit_eV": 0.75}, "structure": {"cell": {"a": 4.403, "b": 4.271, "c": 11.829}, "sites": [["Sr", "2a", 0, 0.2095, 0], ["Sn", "2b", 0.5, 0.3501, 0.2345], ["Se", "2a", 0, 0.241, 0.7266], ["Se", "2b", 0.5, 0.2902, 0.4545]], "relaxed_in": "r²SCAN+rVV10", "starting_structure": "a calculated one from the Open Quantum Materials Database"}, "ground_state": {"method": "r²SCAN+rVV10", "program": "dft", "energy_above_hull_meV_per_atom": 17, "band_gap_eV": 0.52, "band_gap_with_spin_orbit_eV": 0.51, "magnetic_order": "none"}, "run_times": {"this_property": ["HSE06 single point with band energies, 2 runs (8 atoms): 8 s (18 k-points, bands at 2 k-points) and 29 s (72 k-points, bands at 5 k-points) on 16 vCPUs (AMD EPYC).", "HSE06+SOC single point with band energies (8 atoms, 18 k-points, bands at 2 k-points): 62 s on 16 vCPUs (AMD EPYC).", "Together these used 26 vCPU-minutes."]}}